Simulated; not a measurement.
{"title": "A matched pair for the selective deposition of TiO₂: TiCl₄, with no inhibitor, on oxidised TiN and on TiO₂", "precursor": "TiCl₄ [titanium tetrachloride]", "series": ["Selective deposition: TiCl₄ [titanium tetrachloride], with no inhibitor, on two surfaces. The first is each member in turn, and the second is amorphous TiO₂ with 4.1 OH per nm²"], "method": "Plane-wave PAW DFT, on periodic slabs. Learned potentials quenched any glass and proposed the poses and paths, and r²SCAN+rVV10 refined the lowest, so it gives the structures, bond lengths and charges. The other functionals' energies are single points on those structures, with hybrids only where the slab has a gap. A lower pose or path may exist, and only a few sorts of first reaction were searched.", "known_errors": "Such calculations failed our test of whether they predict a measured selectivity. A kinetic rule, which we fixed beforehand, turned their energies into a call of growth on one surface, on the other, or with no selectivity. It was right for 22 of 50 published cases (44%), where always saying “no selectivity” is right for 25. Of the 25 selective cases it got 6 and had 3 backwards, and it called 9 of the other 25 selective. Where all the functionals agreed it was right for 19 of 38. On 24 further cases it got 11, as does that same guess. This tests the slabs, the energies and that rule together, and says nothing of any one energy's accuracy. The simpler comparisons of rates that are given here weren't tested themselves, and neither they nor the methods' agreement should be read as a forecast of whether or where a film grows. Each surface is one small, ideal patch, which is taken to stay as it is. A rate is that of the most reactive site that was found, however scarce, so a face with few such sites can seem as reactive as one with many. Steps, grain boundaries, dirt, later reactions, the precursor's decomposition in the gas and the growth of nuclei are left out, so a ratio of first steps' rates isn't a film's selectivity. This method's transition states missed our check against measurements: r²SCAN+rVV10 put 18 of 19, mostly of small molecules on silicon and metals, lower against the gas than experiments do, and was off by 0.38 eV on average (76% of their mean size, or 3.7 decades in a rate at 250 °C), and rev-vdW-DF2 by 0.30 eV (59%). A second check judged r²SCAN+rVV10's mean errors by pass marks that we fixed beforehand. Its measurements are mostly of small molecules, and its desorptions mostly of weakly bound ones, near 200 K. The 55 free-energy barriers to desorption from metals were 22% off, mostly too high, which passes, but is no better than guessing one value for all (rev-vdW-DF2 was 30% off, mostly too low, and misses). Without Au and Ag r²SCAN+rVV10's error is 32%, which would miss. The 31 on bare oxides and graphite were 18% off, which passes (rev-vdW-DF2 was 29% off, and misses). The 20 prefactors of desorption were 1.5 decades off, mostly too high, which only just passes, but is no better than guessing one value for all. The 16 free-energy barriers to a first reaction on metals were 26% off, mostly too low, which misses (rev-vdW-DF2 was 26% off, mostly too low, and misses). The 14 free-energy barriers to a layer's decomposition on metals were 51% off, mostly too high, which misses, and is no better than guessing one value for all (rev-vdW-DF2 was 50% off, and misses). The worst was four times too high, in a perfect layer that left its fragments no free site, and 3 more layers gave no value. The 10 chances that a precursor reacts at a collision were 4.2 decades off, too high in 8, which misses, and is no better than guessing one value for all (rev-vdW-DF2 was 4.0 decades off, too high in 8, and misses). About half of those references are our estimates from the dose that saturates a face, whereas the calculation is for its best site. The 12 chances that H₂ or CH₄ reacts at a collision with a metal were 1.6 decades off, too high in 12, which passes (rev-vdW-DF2 was 1.0 decades off, too high in 10, and passes). The 43 full layers' densities were 27% off, which misses. On metals the outcome was right for 42 of 43 molecules that react on heating, and 18 of 27 that leave whole, which misses. Another 5 of its slowest cases hadn't ended. No rate was checked for a precursor of Mo, Ru or Hf, on a native oxide, or for any precursor on a layer. Our oxidised TiN ends in a closed, ordered layer, in which each O is bonded to three Ti, with no terminal OH or open Ti. In r²SCAN+rVV10 at 250 °C, eight inhibitors reacted 3 to 26 decades more slowly on it than on our amorphous TiO₂, so a real, disordered oxide on TiN may be far more reactive.", "definitions": "Energies are electronic ones, in eV, with no zero-point term. A binding energy, a top and a reaction energy count from the surface and the molecule apart, and are negative where they lie lower. A reaction's top is its highest saddle, or what stands in for one, and its products may lie higher still. Its barrier is that top above the whole molecule's bound state, as it's given. No barrier was searched between that state and the gas or a path's start, so the desorption barrier is taken as the binding's size. A reaction's values are those of the site where its path was followed, and its product may lie lower at another. A table of the fastest reaction's rates takes each method's own fastest at each temperature. A star marks what is bound to the surface, and ·H a molecule or ligand that has taken up a hydrogen.", "rates": {"about": "Rates are by transition-state theory, from each named method's energies on r²SCAN+rVV10's structures, with a value for each temperature. The spread is the range of the methods' logarithms. rev-vdW-DF2 and optB88-vdW are close kin, so their agreement shows little. Gases are ideal, with their translation, rigid rotation, symmetry number and spin. Calculated vibrations are r²SCAN+rVV10's harmonic ones, of the whole molecule and of the surface's light atoms that it engages. A small imaginary one counts as real, and any under 50 cm⁻¹ is raised to that. Estimated vibrations come from a rule of ours, which turns a gas's rigid motions into soft vibrations and is fitted to calculated ones, so their prefactors are only typical ones. On 919 calculated states, most of them outside that fit, it misses the free energy's thermal part by 12% on average (about 13-fold in a rate at 280 °C), and by far more with bulky ligands, so it's shifted to match a like calculated state where there is one. Every site is taken to cover 0.2 nm², to match the calculated one, to ignore its neighbours and to trap each molecule that strikes it while it's empty. Desorption follows from that by detailed balance. “At once” marks a constant over kT/h, about 10¹³ s⁻¹, where this theory fails and no spread is given. A reaction's rate is how fast an unreacted site is converted for good, if that were its only reaction. A product can fall back until its by-product leaves, or until a further step uses it up, which is assumed to take a second. Only the time that a site spends unreacted is counted, so a rate can exceed that step's. The rate includes the wait for a molecule, so it can't exceed the collisions, and methods that all reach that limit may still differ on the barrier. Tunnelling, other conformers and a weakly bound molecule's free gliding are left out, so the spread isn't the whole error. These are single steps on an ideal face, and not rates of growth.", "celsius": [150, 250, 350], "pressures_Pa": {"precursor": 10}}, "surfaces": {"oxidised TiN": {"is": "TiN(111), with a full layer of O in the places of the next N, and H on one O in three", "note": "The full, ordered layer is an idealised ending.", "work_function_eV": {"r²SCAN+rVV10": 3.53}}, "TiO₂": {"is": "amorphous TiO₂ with 4.1 OH per nm²", "note": "This is one patch of 1.5 nm² of one glass, whose sites differ from each other and from other patches'. It has a hollow about 5 Å deep. In r²SCAN+rVV10 its three water molecules gain 1.35, 1.05 and 0.44 eV in turn, so the last is too weakly bound to stay even in moist air, and the second would probably desorb in a hot, dry reactor.", "slab's_band_edges_from_the_vacuum_eV": {"r²SCAN+rVV10": {"highest_filled": -7.82, "lowest_empty": -4.6}, "HSE06-D3(BJ)": {"highest_filled": -8.55, "lowest_empty": -4.15}}}}, "precursor_on_the_clean_surfaces": {"oxidised TiN": {"cell": "0.93 nm², 112 atoms before the gas, 3×3 k-points and 540 eV", "whole_molecule": {"held_by": "1 bond between its Ti and the face's O and 3 hydrogen bonds between its Cl and the face's H", "shortest_distances_Å": {"its Ti to the face's O": 1.9, "its Cl to the face's H": 1.99}, "its_most_stretched_bond": "Ti–Cl, by 7%", "bader_charge_of_the_bound_molecule_e": -0.18, "binding_energy_eV": {"r²SCAN+rVV10": -0.91, "rev-vdW-DF2": -0.73, "optB88-vdW": -0.91, "spread": "0.18 eV (20%)"}, "vibrations": "calculated", "desorption": {"log10_prefactor_per_second_at_250_C": 17.7, "log10_rate_constant_per_second": {"r²SCAN+rVV10": [7.3, 9.3, 10.7], "rev-vdW-DF2": [9.6, 11.1, 12.2], "optB88-vdW": [7.4, 9.4, 10.7], "spread": [2.3, 1.8, 1.5]}}}, "fastest_reaction_by_r²SCAN+rVV10_at_250_C": {"equation": "O–H* + TiCl₄ → O–TiCl₃* + HCl", "sort": "exchange of its Cl with the face's O–H", "lengths_at_its_top_Å": {"O–H, parting": 1.66, "H–Cl, forming": 1.33, "Ti–O, forming": 1.86}, "barrier_eV": {"r²SCAN+rVV10": 0.56, "rev-vdW-DF2": 0.49, "optB88-vdW": 0.47, "spread": "0.09 eV (16%)"}, "top_eV": {"r²SCAN+rVV10": -0.36, "rev-vdW-DF2": -0.23, "optB88-vdW": -0.44, "spread": "0.21 eV (58%)"}, "reaction_energy_with_the_by_product_in_the_gas_eV": {"r²SCAN+rVV10": -0.28, "rev-vdW-DF2": -0.2, "optB88-vdW": -0.35, "spread": "0.15 eV (54%)"}, "the_same_with_the_product_settled_to_a_lower_form_which_the_rates_do_not_use_eV": {"r²SCAN+rVV10": -0.66, "rev-vdW-DF2": -0.52, "optB88-vdW": -0.65, "spread": "0.14 eV (21%)"}, "desorption_barrier_of_the_by_product_eV": {"r²SCAN+rVV10": 0.4, "rev-vdW-DF2": 0.38, "optB88-vdW": 0.43, "spread": "0.05 eV (12%)"}, "vibrations": "calculated", "log10_prefactor_per_second_at_250_C": 13.8}, "log10_rate_of_the_fastest_reaction_per_site_per_second": {"r²SCAN+rVV10": [4.1, 3.5, 3.1], "rev-vdW-DF2": [3.0, 2.4, 2.1], "optB88-vdW": [4.2, 4.0, 3.6], "spread": [1.2, 1.6, 1.5]}}, "TiO₂": {"cell": "1.46 nm², 117 atoms before the gas, 1×1 k-points and 540 eV", "doubts": ["Some of these results are doubtful; see the notes after them."], "whole_molecule": {"held_by": "2 bonds between its Ti and the face's O and 1 bond between its Cl and the face's Ti", "shortest_distances_Å": {"its Ti to the face's O": 2.02, "its Cl to the face's Ti": 2.48}, "its_most_stretched_bond": "Ti–Cl, by 22%", "bader_charge_of_the_bound_molecule_e": -0.09, "binding_energy_eV": {"r²SCAN+rVV10": -1.56, "rev-vdW-DF2": -1.23, "optB88-vdW": -1.43, "HSE06-D3(BJ)": -1.8, "ωB97M-V": -1.59, "spread": "0.57 eV (37%)"}, "vibrations": "calculated", "desorption": {"log10_prefactor_per_second_at_250_C": 17.6, "log10_rate_constant_per_second": {"r²SCAN+rVV10": [0.4, 3.7, 6.0], "rev-vdW-DF2": [4.4, 7.0, 8.7], "optB88-vdW": [2.0, 5.0, 7.0], "HSE06-D3(BJ)": [-2.4, 1.4, 4.0], "ωB97M-V": [0.1, 3.5, 5.7], "spread": [6.8, 5.6, 4.7]}}}, "fastest_reaction_by_r²SCAN+rVV10_at_250_C": {"equation": "O–H* + TiCl₄ → O–TiCl₃* + HCl", "doubts": ["Some of these results are doubtful; see the notes after them."], "sort": "exchange of its Cl with the face's O–H", "lengths_at_its_top_Å": {"O–H, parting": 1.33, "H–Cl, forming": 1.46, "Ti–O, forming": 1.98}, "barrier_eV": {"r²SCAN+rVV10": 0.48, "rev-vdW-DF2": 0.42, "optB88-vdW": 0.43, "HSE06-D3(BJ)": 0.5, "ωB97M-V": 0.6, "spread": "0.18 eV (38%)"}, "top_eV": {"r²SCAN+rVV10": -1.08, "rev-vdW-DF2": -0.8, "optB88-vdW": -1.0, "HSE06-D3(BJ)": -1.3, "ωB97M-V": -0.98, "spread": "0.50 eV (46%)"}, "reaction_energy_with_the_by_product_in_the_gas_eV": {"r²SCAN+rVV10": -0.79, "rev-vdW-DF2": -0.64, "optB88-vdW": -0.76, "HSE06-D3(BJ)": -1.06, "ωB97M-V": -0.86, "spread": "0.42 eV (53%)"}, "desorption_barrier_of_the_by_product_eV": {"r²SCAN+rVV10": 0.48, "rev-vdW-DF2": 0.38, "optB88-vdW": 0.49, "HSE06-D3(BJ)": 0.46, "ωB97M-V": 0.47, "spread": "0.11 eV (23%)"}, "vibrations": "calculated", "log10_prefactor_per_second_at_250_C": 13.1, "notes_on_the_results": {"doubts": ["One of its bonds parts where no saddle was located, so its saddle is that of another stage."]}}, "log10_rate_of_the_fastest_reaction_per_site_per_second": {"r²SCAN+rVV10": [4.3, 4.2, 4.2], "rev-vdW-DF2": [4.3, 4.2, 4.2], "optB88-vdW": [4.3, 4.2, 4.2], "HSE06-D3(BJ)": [4.3, 4.2, 4.2], "ωB97M-V": [4.3, 4.2, 4.2], "spread": [0.0, 0.0, 0.0]}, "other_reactions": [{"equation": "TiCl₄ → TiCl₃* + Cl*", "r²SCAN+rVV10": {"top_eV": -1.08, "reaction_energy_eV": -1.22}, "notes_on_the_results": {"doubts": ["At 250 °C its product mostly falls back."]}}], "notes_on_the_results": {"doubts": ["The bound molecule has a bond far longer than in the gas (Ti–Cl, by 22%), so it's only loosely called whole."]}}}, "comparison": {"about": "These are calculated steps on ideal slabs, and no forecast of whether or where a film grows, even where the methods agree. A rule that we built on such steps called 22 of 50 published cases of selective deposition rightly (44%), where always saying “no selectivity” gets 25. What follows comes from the same states as the rates above. The precursor's uptake is how often an empty site gains it for at least a second. Where the bound molecule stays that long, every collision is assumed to count, less any that a calculated saddle before that state turns back. Otherwise it's the collisions times the chance of its likeliest reaction that leaves its central atom there. It has a range where a product can fall back or carry that atom off, or where the whole molecule, if it ignored its neighbours, would fill most sites but leaves within a second, as the further step that uses that state up takes a second or no time. Where r²SCAN+rVV10 has a by-product leave within that second, its calculated exit is the further step, and gives no range.", "log10_of_the_precursor's_uptake_on_oxidised TiN_over_that_on_TiO₂": {"r²SCAN+rVV10": [-0.2, -0.7, -1.1], "rev-vdW-DF2": [-1.3, -1.8, -2.1], "optB88-vdW": [0.0, -0.2, -0.6], "spread": [1.3, 1.6, 1.5]}, "at_250_C": "By r²SCAN+rVV10, on oxidised TiN the precursor is taken up by reacting (O–H* + TiCl₄ → O–TiCl₃* + HCl), at about 10^4 s⁻¹. On TiO₂ the precursor is taken up by reacting (O–H* + TiCl₄ → O–TiCl₃* + HCl), at about 10^4 s⁻¹. On TiO₂ part of that reaction's way has no calculated top, so the rate may be too high. Its calculated uptake is within tenfold on the two by r²SCAN+rVV10 and optB88-vdW, but at least tenfold faster on TiO₂ by rev-vdW-DF2. It's over 1 s⁻¹ on both by all 3 methods."}, "run_times": {"about": "Measured hours of all the calculations that this pair draws on, most of which other records share. A card is a GPU.", "programs": ["dft", "dft", "PET-MAD-S 1.6.0", "simple-dftd3 1.7"], "r²SCAN+rVV10": {"core_hours": 244.43}, "rev-vdW-DF2": {"core_hours": 23.8}, "optB88-vdW": {"core_hours": 21.12}, "HSE06-D3(BJ)": {"core_hours": 13.19, "card_hours": 0.03}, "ωB97M-V": {"core_hours": 105.68, "card_hours": 0.06}, "searches, and other runs": {"core_hours": 121.46, "card_hours": 0.06}}}